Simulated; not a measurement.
{"material": "amorphous SiO₂/largely crystalline HfO₂ with an oxide layer of 75% P and 25% Nb", "family": "dipole layers between amorphous silica and largely crystalline hafnia", "design": {"dopant": "Nb", "codopant": "P", "share": 75}, "added_cations_1e14_per_cm2": {"Nb": 1.81, "P": 5.44}, "method": "Learned potentials made this structure. NEP89 quenched the two films, and PET-MAD relaxed them, and then, with every mass set to 25 u, melted the middle of the stack at 5000 K, held it at 3200 K for 4.5 ps, cooled it to 1400 K in 9 ps and then to 100 K, and relaxed it. r²SCAN at 500 eV (PAW, Γ point, dipole correction) then relaxed it for up to 12 steps, towards 0.12 eV/Å. Atoms tagged 0 stayed where the potentials put them, and those tagged 2 moved as one body. The undoped stacks' and crystalline oxides' values were calculated beforehand in the DFT code, with the same PAW files. A threshold shift is the vacuum step of a blank, which is the same stack with a layer of HfO₂, less this stack's. Each film's order is measured by the strongest Bragg peak of its outermost 12 cations, which is 1 in a perfect crystal. With only that many atoms, even a glass has a sizeable peak by chance. They are mostly atoms that are held during the melt, so either film can be less ordered nearer the layer. A cell counts only if a chain of bonds to oxygen joins the silica to the hafnia. By our own rule, a bond is within 1.25 times the sum of two covalent radii, or 3.1 Å for Ag, Cd, Hg, Tl, Pb, Bi and Po. This test wasn't applied to the blank's cells, or to those of the check against measurements. In trials with P alone, no chain of bonds joined the silica to the hafnia in 3 of 16 cells. The shift of such a cell is that of two separate faces with the oxide between them, and not of a bonded gate stack.", "check_against_measurements": "This method missed its check: for six elements, differences between mean shifts were 0.32 V off, where 0.25 was allowed and predicting no change gives 0.44. That supports a large change's direction, and not its size. The other quantities are unchecked. No measured shift was compared for Nb. No measured shift was compared for P.", "limits": "There is no silicon channel, gate metal or fixed charge, and the layer was put at the interface by hand. The potentials have no explicit long-range electrostatics. PET-MAD's energies favour large dipoles more than r²SCAN's do, so it probably exaggerates differences between layers. The slab's free faces can set its gap. The melt's height is fixed by an assumed volume for each oxide, which the added thickness mostly repeats.", "zero_of_the_shifts": "The blank only adds HfO₂ to HfO₂, which should shift nothing, yet its vacuum step lies 0.26 ± 0.05 V from that of the stack with no layer, for an unknown cause. So the zero of these shifts is unsure by about that much, and those from the blank were mostly more negative than the measured ones.", "threshold_shift_of_all_cells_V": {"mean": -0.595, "standard_error": 0.086, "cells": 114, "mean_from_the_stack_with_no_layer": -0.318}, "r2SCAN": {"vacuum_step_hafnia_less_silica_eV": -0.834, "slab_gap_eV": 2.887, "highest_filled_state_shares": {"O": 0.95, "Si": 0.0, "Hf": 0.01, "P": 0.03, "Nb": 0.0}, "lowest_empty_state_shares": {"O": 0.32, "Si": 0.0, "Hf": 0.05, "P": 0.01, "Nb": 0.62}, "threshold_shift_V": -0.957, "largest_force_left_eV_per_angstrom": 0.111, "dopants": {"Nb": {"effective_coordination_number": 4.31, "oxygen_bond_angstrom": 1.911, "share_of_its_oxygens_on_Si": 0.0, "share_of_its_oxygens_on_Hf": 0.67}, "P": {"effective_coordination_number": 3.9, "oxygen_bond_angstrom": 1.536, "share_of_its_oxygens_on_Si": 0.17, "share_of_its_oxygens_on_Hf": 0.65}}, "strongest_Bragg_peak_of_the_outermost": {"Hf": 1.0, "Si": 0.78}, "fewest_bonds_to_cut_to_part_the_films": 4, "Si_O_Si_bridges": 46, "oxygens_on_one_Si": 4, "O_O_bonds": 0}, "structure_from_the_learned_potentials": {"cell_angstrom": [10.5, 10.5, 30.0], "elements": "O O Si O Si O Si O O O O Si O Si O O Si O O O O O O Si O O O O Si O O O Si Si Si O O Si O O Si O Si O O Si Si O O Si O Si Si O Si Si O O O O O O O O O O O Si O O Si Si Hf O O Hf O Hf Hf O O O O O O Hf O Hf O O O O O Hf Hf O Hf Hf O O Hf Hf O O Hf Hf Hf O O Hf O Hf O O O O O O Hf Hf O O O Hf O Hf O O O O O O O O O O O O Hf O O O Hf Hf O O P P O O O P P Nb O O O O P O O O Nb O P O O O O O O O", "tags": "1110001100010010101011111100111101111010010011000101000010111001101101012222221122122222112122221221112112112121112222121212112111211111211211211111111111111111111111111111", "positions_angstrom": [[7.281, 2.5, 10.236], [3.616, 5.487, 9.931], [0.441, 6.163, 10.706], [10.055, 2.446, 8.917], [4.059, 4.326, 5.967], [10.076, 6.903, 7.758], [3.151, 6.338, 11.23], [8.202, 1.06, 12.528], [9.13, 8.247, 5.88], [6.52, 6.773, 7.722], [8.006, 0.011, 5.812], [4.424, 8.926, 10.498], [5.602, 4.932, 5.901], [1.937, 6.441, 5.659], [1.097, 7.28, 9.698], [5.473, 0.71, 6.549], [6.796, 4.98, 12.191], [7.048, 4.171, 7.954], [7.309, 6.506, 12.251], [9.766, 10.467, 7.665], [9.341, 0.414, 10.144], [5.586, 8.041, 9.854], [3.826, 9.811, 9.292], [2.986, 0.688, 9.389], [4.882, 3.279, 9.226], [9.715, 6.789, 11.475], [3.003, 5.303, 5.121], [2.064, 6.485, 7.284], [9.022, 10.176, 12.835], [7.754, 3.689, 12.471], [2.122, 3.364, 9.369], [5.698, 4.696, 13.435], [3.913, 1.186, 6.393], [8.287, 7.502, 11.398], [6.446, 3.692, 9.444], [4.905, 9.911, 11.71], [1.692, 5.835, 11.652], [9.46, 9.825, 6.175], [6.36, 4.852, 10.61], [7.665, 1.368, 8.006], [1.809, 9.397, 5.916], [8.027, 7.688, 9.79], [6.841, 5.403, 6.898], [6.835, 9.361, 7.925], [8.278, 8.94, 12.119], [0.566, 3.266, 9.88], [6.793, 7.977, 8.78], [0.389, 10.054, 5.391], [3.007, 0.001, 5.684], [4.481, 0.948, 12.045], [3.948, 2.685, 5.674], [3.514, 4.153, 9.009], [1.074, 7.456, 8.119], [0.328, 6.162, 5.354], [9.141, 1.09, 8.681], [9.542, 6.713, 6.232], [2.524, 2.209, 15.421], [3.537, 4.511, 7.447], [3.583, 1.42, 10.769], [5.759, 1.898, 12.254], [10.489, 4.765, 10.017], [3.166, 1.264, 7.839], [1.465, 8.93, 7.479], [0.501, 2.326, 11.219], [3.307, 7.918, 11.041], [2.218, 7.992, 5.154], [0.055, 10.415, 12.297], [7.306, 2.234, 11.876], [8.254, 5.712, 6.118], [1.459, 0.336, 9.859], [6.946, 0.243, 7.055], [0.268, 0.731, 10.909], [9.922, 8.868, 24.442], [2.918, 2.371, 22.873], [8.167, 4.775, 24.869], [8.17, 0.961, 23.354], [9.916, 2.373, 22.87], [4.669, 0.961, 23.357], [2.754, 7.168, 20.72], [2.707, 1.723, 19.104], [2.918, 7.619, 22.857], [1.17, 10.013, 24.874], [3.966, 8.896, 20.408], [8.173, 10.017, 24.874], [9.92, 5.092, 23.054], [6.42, 8.87, 24.446], [6.418, 10.346, 23.064], [1.171, 6.207, 23.337], [5.826, 8.529, 18.359], [9.447, 3.574, 19.595], [4.666, 10.017, 24.879], [8.343, 1.279, 21.326], [9.925, 7.619, 22.854], [2.92, 3.624, 24.455], [6.419, 3.628, 24.45], [8.167, 2.331, 24.826], [1.462, 1.168, 17.212], [9.918, 3.626, 24.452], [9.921, 10.346, 23.058], [3.913, 4.061, 19.99], [9.06, 2.753, 17.64], [1.958, 4.194, 15.287], [4.671, 2.329, 24.83], [9.742, 6.516, 18.966], [5.867, 8.192, 20.675], [1.17, 0.96, 23.352], [10.145, 2.03, 20.621], [3.106, 6.336, 18.931], [1.169, 7.571, 24.812], [9.931, 7.677, 20.595], [1.17, 4.769, 24.87], [9.393, 6.421, 16.94], [3.715, 0.944, 13.534], [0.522, 7.296, 13.822], [6.42, 5.093, 23.049], [8.172, 7.577, 24.808], [6.415, 2.372, 22.87], [2.921, 5.09, 23.056], [2.491, 10.213, 19.909], [8.17, 6.21, 23.335], [3.25, 3.779, 13.395], [4.671, 4.774, 24.87], [2.664, 4.254, 17.25], [2.919, 8.868, 24.444], [7.748, 1.553, 18.932], [6.524, 1.857, 20.671], [1.165, 2.326, 24.827], [4.676, 6.618, 21.259], [1.348, 0.906, 21.192], [6.6, 6.542, 19.32], [6.422, 7.622, 22.856], [5.775, 0.734, 17.505], [1.88, 9.972, 18.14], [1.052, 6.309, 21.254], [6.766, 3.762, 20.265], [1.222, 3.414, 20.912], [4.673, 7.576, 24.808], [6.305, 10.172, 20.302], [8.131, 5.07, 19.72], [2.919, 10.344, 23.061], [0.586, 4.712, 13.921], [4.506, 1.438, 21.187], [4.67, 6.208, 23.335], [7.396, 10.126, 18.562], [4.049, 6.096, 12.558], [5.224, 3.232, 17.579], [5.904, 2.08, 16.823], [9.566, 9.751, 15.893], [7.328, 2.445, 16.412], [8.608, 8.96, 19.739], [9.013, 9.821, 14.429], [0.076, 6.079, 14.497], [3.683, 1.208, 15.07], [2.883, 2.689, 20.737], [8.474, 10.316, 16.806], [0.275, 2.927, 16.6], [3.334, 0.078, 15.963], [10.449, 1.397, 18.677], [4.165, 4.963, 13.622], [5.064, 1.929, 15.402], [5.242, 6.185, 17.292], [8.41, 4.72, 17.63], [4.003, 4.874, 18.236], [3.716, 5.44, 15.007], [6.28, 7.122, 17.895], [0.279, 0.17, 15.926], [7.489, 7.285, 17.011], [0.755, 5.872, 16.01], [8.373, 6.378, 21.233], [9.89, 8.346, 16.346], [1.283, 8.683, 20.452], [9.093, 5.966, 14.93]]}, "structure_after_r2SCAN": {"cell_angstrom": [10.5, 10.5, 30.0], "elements": "O O Si O Si O Si O O O O Si O Si O O Si O O O O O O Si O O O O Si O O O Si Si Si O O Si O O Si O Si O O Si Si O O Si O Si Si O Si Si O O O O O O O O O O O Si O O Si Si Hf O O Hf O Hf Hf O O O O O O Hf O Hf O O O O O Hf Hf O Hf Hf O O Hf Hf O O Hf Hf Hf O O Hf O Hf O O O O O O Hf Hf O O O Hf O Hf O O O O O O O O O O O O Hf O O O Hf Hf O O P P O O O P P Nb O O O O P O O O Nb O P O O O O O O O", "tags": "1110001100010010101011111100111101111010010011000101000010111001101101012222221122122222112122221221112112112121112222121212112111211111211211211111111111111111111111111111", "positions_angstrom": [[7.376, 2.542, 10.189], [3.706, 5.511, 9.911], [0.458, 6.163, 10.676], [10.055, 2.446, 8.917], [4.059, 4.326, 5.967], [10.076, 6.903, 7.758], [3.195, 6.35, 11.207], [8.295, 1.104, 12.483], [9.13, 8.247, 5.88], [6.52, 6.773, 7.722], [8.006, 0.011, 5.812], [4.433, 8.909, 10.454], [5.602, 4.932, 5.901], [1.937, 6.441, 5.659], [1.083, 7.314, 9.694], [5.473, 0.71, 6.549], [6.858, 5.005, 12.143], [7.048, 4.171, 7.954], [7.333, 6.54, 12.22], [9.766, 10.467, 7.665], [9.365, 0.411, 10.131], [5.582, 7.999, 9.837], [3.833, 9.774, 9.234], [3.01, 0.656, 9.351], [4.908, 3.279, 9.226], [9.752, 6.794, 11.485], [3.003, 5.303, 5.121], [2.064, 6.485, 7.284], [9.122, 10.218, 12.755], [7.833, 3.726, 12.428], [2.129, 3.418, 9.356], [5.747, 4.694, 13.344], [3.913, 1.186, 6.393], [8.33, 7.527, 11.388], [6.473, 3.702, 9.433], [4.977, 9.915, 11.616], [1.747, 5.768, 11.531], [9.46, 9.825, 6.175], [6.409, 4.874, 10.575], [7.665, 1.368, 8.006], [1.809, 9.397, 5.916], [8.044, 7.718, 9.784], [6.841, 5.403, 6.898], [6.835, 9.361, 7.925], [8.342, 8.971, 12.103], [0.574, 3.295, 9.855], [6.793, 7.977, 8.78], [0.389, 10.054, 5.391], [3.007, 0.001, 5.684], [4.578, 0.96, 11.919], [3.948, 2.685, 5.674], [3.544, 4.167, 9.016], [1.074, 7.456, 8.119], [0.328, 6.162, 5.354], [9.141, 1.09, 8.681], [9.542, 6.713, 6.232], [2.915, 2.367, 15.34], [3.537, 4.511, 7.447], [3.634, 1.416, 10.681], [5.849, 1.908, 12.124], [10.458, 4.783, 9.975], [3.166, 1.264, 7.839], [1.465, 8.93, 7.479], [0.533, 2.345, 11.188], [3.297, 7.935, 11.008], [2.218, 7.992, 5.154], [0.148, 10.419, 12.219], [7.401, 2.272, 11.824], [8.254, 5.712, 6.118], [1.483, 0.345, 9.803], [6.946, 0.243, 7.055], [0.314, 0.756, 10.852], [10.357, 9.168, 24.059], [3.354, 2.67, 22.49], [8.602, 5.074, 24.486], [8.606, 1.26, 22.971], [10.352, 2.673, 22.487], [5.104, 1.26, 22.974], [3.186, 7.422, 20.328], [3.109, 1.919, 18.73], [3.354, 7.918, 22.474], [1.605, 10.312, 24.491], [4.397, 9.156, 20.063], [8.608, 10.317, 24.492], [10.356, 5.391, 22.671], [6.856, 9.169, 24.063], [6.854, 10.645, 22.682], [1.607, 6.506, 22.954], [6.145, 8.792, 18.003], [9.797, 3.835, 19.217], [5.102, 10.316, 24.496], [8.77, 1.572, 20.944], [10.36, 7.919, 22.471], [3.356, 3.924, 24.072], [6.855, 3.927, 24.067], [8.603, 2.631, 24.443], [1.864, 1.304, 16.982], [10.354, 3.925, 24.069], [10.357, 10.645, 22.675], [4.294, 4.324, 19.477], [9.344, 2.962, 17.294], [1.932, 4.217, 15.13], [5.107, 2.629, 24.447], [10.111, 6.765, 18.625], [6.324, 8.441, 20.305], [1.605, 1.259, 22.969], [10.562, 2.35, 20.269], [3.493, 6.645, 18.499], [1.605, 7.87, 24.43], [10.326, 7.93, 20.238], [1.606, 5.068, 24.487], [9.692, 6.71, 16.635], [3.812, 1.014, 13.381], [1.042, 7.499, 13.544], [6.855, 5.392, 22.666], [8.608, 7.876, 24.425], [6.85, 2.671, 22.487], [3.357, 5.389, 22.673], [2.905, 10.449, 19.639], [8.606, 6.509, 22.952], [3.281, 3.873, 13.249], [5.107, 5.073, 24.488], [2.708, 4.429, 17.086], [3.355, 9.167, 24.062], [8.088, 1.814, 18.568], [6.935, 2.136, 20.309], [1.601, 2.626, 24.444], [5.111, 6.878, 20.867], [1.762, 1.21, 20.831], [6.974, 6.802, 18.914], [6.857, 7.922, 22.473], [6.116, 1.006, 17.19], [2.21, 10.136, 17.9], [1.482, 6.569, 20.863], [7.124, 4.035, 19.881], [1.657, 3.701, 20.493], [5.109, 7.875, 24.425], [6.684, 10.463, 19.945], [8.485, 5.334, 19.344], [3.355, 10.643, 22.678], [0.692, 4.922, 13.699], [4.915, 1.747, 20.809], [5.106, 6.508, 22.952], [7.71, 10.371, 18.209], [4.092, 6.173, 12.55], [5.437, 3.483, 17.068], [6.201, 2.319, 16.434], [9.981, 10.019, 15.704], [7.62, 2.707, 16.039], [8.853, 9.118, 19.419], [9.226, 9.916, 14.346], [0.395, 6.367, 14.209], [3.98, 1.319, 14.89], [3.314, 2.972, 20.327], [8.997, 10.758, 16.627], [0.522, 3.104, 16.143], [3.705, 0.195, 15.81], [10.824, 1.686, 18.33], [4.233, 5.001, 13.568], [5.404, 2.003, 15.025], [5.589, 6.463, 16.875], [8.743, 4.965, 17.256], [4.222, 5.133, 17.712], [3.874, 5.408, 14.988], [6.598, 7.393, 17.508], [0.727, 0.367, 15.552], [7.814, 7.618, 16.638], [0.994, 6.094, 15.743], [8.769, 6.631, 20.863], [10.286, 8.654, 16.267], [1.679, 8.947, 20.166], [9.402, 6.493, 14.576]]}, "notes_on_the_results": {"note": "This is one small cell. Its step scatters from cell to cell by 0.6 to 1.2 V, depending on the layer, so only the mean of many is a prediction. A state's shares are as the DFT code divides it among the atoms, and another division would give other shares. In 30 of the 114 cells in the mean, cutting 3 bonds or fewer would part the two films. The other 84 have a mean shift of −0.62 ± 0.10 V."}, "run_times": ["melt and quench of 2 cells with the learned potential PET-MAD, 64 runs (172 atoms): 2,128 to 6,033 s each on 4 vCPUs (AMD EPYC, Intel Xeon).", "r²SCAN relaxation, 127 runs (172 atoms): 105 to 955 s each on 16 vCPUs (AMD EPYC, Intel Xeon).", "HSE06 single point, 3 runs (172 atoms): 422 to 523 s each on 16 vCPUs (AMD EPYC, Intel Xeon)."]}